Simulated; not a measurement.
{"formula": "ZrVB3", "space_group": "Cmcm", "property": "plasma frequency and Fermi velocity", "method": {"name": "r²SCAN", "program": "The DFT code and BoltzTraP2 26.3.1", "known_error": "In our tests on 28 metals, its plasma frequencies missed the measured ones by 13% in the median and were mostly too high, most of all in the magnets Fe and FeSn, at 1.7 and 2.6 times the measured."}, "notes": ["BoltzTraP2 interpolated the bands from 2498 irreducible k-points. The sums over the Fermi surface are at 300 K, without spin–orbit coupling. The plasma frequency is Drude's, unscreened. All electrons are taken to have one mean free path λ, which isn't calculated. Correlations that make electrons heavier are left out."], "values": {"plasma_frequency_eV": 3.29, "rms_fermi_velocity_1e5_m_per_s": 4.51, "resistivity_times_mean_free_path_1e-16_ohm_m2": 22.4, "lowest_plasma_frequency_eV": 3.09, "highest_plasma_frequency_eV": 3.63, "resistivity_times_mean_free_path_along_best_axis_1e-16_ohm_m2": 17.6, "resistivity_times_mean_free_path_along_worst_axis_1e-16_ohm_m2": 27.4}, "structure": {"cell": {"a": 3.337, "b": 19.032, "c": 3.102}, "sites": [["Zr", "4c", 0, 0.0737, 0.25], ["V", "4c", 0, 0.793, 0.25], ["B", "4c", 0, 0.3766, 0.25], ["B", "4c", 0, 0.476, 0.25], ["B", "4c", 0, 0.6731, 0.25]], "relaxed_in": "r²SCAN", "starting_structure": "a calculated one from the Alexandria database"}, "ground_state": {"method": "r²SCAN", "program": "dft", "energy_above_hull_meV_per_atom": 119, "magnetic_order": "none"}, "notes_on_the_results": {"notes": ["The plasma frequency is 3.63 eV along c, 3.13 along a and 3.09 along b, with a root mean square of 3.29. On their own k-mesh, these sums have 0.20 states per eV and atom at the Fermi level.", "The resistivity times λ is 17.6 × 10⁻¹⁶ Ω m² along c, 24.8 along a and 27.4 along b, with a harmonic mean of 22.4."]}, "run_times": {"this_property": ["r²SCAN single point with band energies (10 atoms, 440 k-points, bands at 144 k-points): 15 s on 4 vCPUs (Intel Xeon).", "r²SCAN single point with band energies, 7 runs (10 atoms, 440 k-points): from 8 s (bands at 320 k-points) to 28 s (bands at 1,249 k-points) on 16 vCPUs, summing to 1.9 min.", "BoltzTraP2, band interpolation and Boltzmann transport, 4 runs (10 atoms): from 6 s (5 bands, 144 irreducible k-points) to 39 s (6 bands, 2,498 irreducible k-points) on 4 vCPUs (Intel Xeon), summing to 60 s.", "Together these used 36 vCPU-minutes."]}}